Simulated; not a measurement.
{"formula": "InSb", "space_group": "F-43m", "property": "sound speeds, the Debye temperature, and rough estimates of the thermal conductivity", "method": {"name": "Christoffel's equation for sound, starting from the crystal as relaxed in optB86b-vdW", "program": "VASP 6.6.1", "run_in": "optB86b-vdW", "by_quantity": ["Debye temperature, longitudinal speed of sound, transverse speed of sound: optB86b-vdW, from the elastic constants"], "in_general": "The elastic constants, from strained cells in the ground state's own method, give the speeds and the Debye temperature. Cahill's model gives the conductivity of a glass, and Slack's formula a rough one for the crystal, with no scattering calculated and the anharmonicity guessed from Poisson's ratio. In our test on 51 measured crystals, with r²SCAN's elastic constants, Slack's was typically off by a factor of 2.6, either way. The ground state's own program gives the stresses. Our own scripts fit the elastic constants to them, and apply the published formulas."}, "structure": {"cell": {"a": 6.57}, "sites": [["In", "4a", 0, 0, 0], ["Sb", "4c", 0.25, 0.25, 0.25]], "relaxed_in": "optB86b-vdW", "starting_structure": "a measured one from the Crystallography Open Database"}, "values": {"longitudinal_sound_speed_of_a_polycrystal_in_km/s": 3.44, "shear_sound_speed_of_a_polycrystal_in_km/s": 1.87, "Debye_mean_of_the_sound_speeds_in_km/s": 2.07, "highest_sound_speed_in_any_direction_in_km/s": 3.66, "lowest_sound_speed_in_any_direction_in_km/s": 1.51, "acoustic_impedance_of_a_polycrystal_in_MRayl": 19.1, "Debye_temperature_from_the_elastic_constants_in_K": 187, "least_lattice_thermal_conductivity_at_300_K_by_Cahill's_model_in_W/(m_K)": 0.36, "lattice_thermal_conductivity_at_300_K_by_Slack's_formula_in_W/(m_K)": null}, "notes_on_the_results": {"notes": ["Sound, from the elastic constants by VASP's optB86b-vdW: in a polycrystal 3.44 km/s lengthwise and 1.87 in shear, from a bulk modulus of 39.9 GPa, a shear modulus of 19.4 GPa and a density of 5.54 g/cm³. Its acoustic impedance is 19.1 MRayl.", "The three waves' speeds in km/s are 3.20, 2.15 and 2.15 along a. Over all directions they range from 1.51 to 3.66.", "Debye temperature: 187 K, from a mean speed of 2.07 km/s, which is over the single crystal's directions and weights the slowest waves most.", "Cahill's model gives 0.36 W/(m K) at 300 K for the conductivity that its lattice would have as a glass, which is roughly the least that it could have.", "In optB86b-vdW it is a metal, whose electrons carry and scatter heat, so Slack's estimate is left out."]}, "run_times": {"this_calculation": ["The learned potential PET-OMat, finite-difference Hessian to precondition DFT's relaxation, 2 runs (2 atoms): 12 to 13 s each on 4 vCPUs (AMD EPYC).", "VASP, optB86b-vdW relaxation in a fixed cell for the elastic constants, 2 runs (2 atoms, 18×18×18 k-mesh, 3 steps): 5.9 to 7.3 min each on 16 vCPUs.", "Together these used 3.6 vCPU-hours."]}}